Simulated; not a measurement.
{"formula": "Tl2NpCl6", "space_group": "P2_1/c", "property": "band gap", "method": {"name": "HSE06, without phonons or spin–orbit coupling", "program": "dft", "known_error": "We have no test on such magnets, and in our tests on four magnetic dioxides of actinides HSE06 missed the measured gap by 0.3 eV on average."}, "notes": ["The least direct gap is taken within one spin.", "Spin–orbit coupling, which is left out, splits a partly filled f shell, and may change this gap markedly.", "Coordinates of k are in the reciprocal axes of the conventional cell.", "The remaining notes are on the crystal's structure and ground state.", "A partly filled 5f shell has several states in r²SCAN, and a calculation can end in one that is up to 0.1 eV per atom above the lowest, with another gap and another ranking of the magnetic orders.", "The ground state's moments on neptunium are the spins alone, without the orbital moments that spin–orbit coupling brings. The real moments on neptunium, and their order, may be quite different, or they may vanish.", "r²SCAN puts the filled 5f levels of neptunium too high and the empty ones too low, so the real gap may be much wider than r²SCAN's, as it was by 1.5 to 2 eV in our tests of three dioxides.", "r²SCAN+rVV10 can choose the wrong magnetic order, or give one to a crystal that really has none."], "caution": "The crystal's structure or ground state is in some doubt; see the notes after the results.", "structure": {"cell": {"a": 7.159, "b": 7.287, "c": 12.376, "beta": 124.49}, "sites": [["Tl", "4e", 0.2675, 0.0542, 0.7537], ["Np", "2a", 0, 0, 0], ["Cl", "4e", 0.184, 0.0052, 0.2513], ["Cl", "4e", 0.2354, 0.7086, 0.0309], ["Cl", "4e", 0.3269, 0.2061, 0.0338]], "relaxed_in": "r²SCAN+rVV10", "starting_structure": "a calculated one from the Alexandria database"}, "values": {"band_gap_eV": 3.34, "gap_type": "indirect", "valence_top_at": "zone-boundary point k = (0, 0.5, 0)", "conduction_bottom_at": "zone-boundary point k = (0, 0.5, 0.5)", "least_direct_gap_eV": 3.4, "least_direct_gap_at": "zone-boundary point k = (0, 0.5, 0)", "band_gap_with_spin_orbit_eV": null}, "ground_state": {"method": "r²SCAN+rVV10", "program": "dft", "energy_above_hull_meV_per_atom": 0, "band_gap_eV": 1.79, "band_gap_with_spin_orbit_eV": 1.62, "magnetic_order": "ferromagnetic", "kind_of_order_is_decided_in_this_method": false}, "notes_on_the_results": {"notes": ["Both edges belong to the majority spin.", "HSE06 with spin–orbit coupling isn't set up here for magnets. The change that the coupling makes in r²SCAN+rVV10 would leave a gap of 3.17 eV, but what it does to this partly filled shell there needn't hold in HSE06.", "The remaining notes are on the crystal's structure and ground state.", "The crystal's relaxation moved far from the starting structure.", "The magnetic order is undecided, since the lowest states are too close to rank with confidence. The spins lie 7.2 Å or more apart and hardly couple, so they would be paramagnetic at all but the lowest temperatures.", "The gap depends on the order: in r²SCAN+rVV10 and on the same k-points, another state, with opposed spins and no net moment, has a gap that is 0.07 eV wider."]}, "run_times": {"this_property": ["HSE06 single point with band energies (18 atoms, 18 k-points, bands at 8 k-points, spin-polarised): 16 min on 16 vCPUs (Intel Xeon).", "HSE06 single point with band energies (18 atoms, 18 k-points, bands at 8 k-points, spin-polarised): 10 min on 32 vCPUs (Intel Xeon).", "PBEsol+U single point, 2 runs (18 atoms, 4 k-points, spin-polarised): 18 to 29 s each on 4 vCPUs (Intel Xeon).", "PBEsol+U search for the lowest filling of the orbitals (18 atoms, 4 k-points, spin-polarised, light settings): 3.6 min on 4 vCPUs (Intel Xeon).", "Together these used 10 vCPU-hours."]}}